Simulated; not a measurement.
{"formula": "K3RhV2O8", "space_group": "P-3m1", "property": "Bader charges", "method": {"name": "r²SCAN, with Bader's analysis of the density", "program": "our DFT code", "known_error": "In our tests on over 100 crystals, our DFT code's and VASP's mean charges of an element differed by 0.01 e in the median, and by about 0.3 e at most, in perchlorates, where our DFT code's match a calculation with all the electrons."}, "notes": ["Sites are numbered by element in the order of the structure's list, and are given only where an element's atoms differ by 0.05 e or more.", "A Bader charge is not an oxidation state: in a salt it's usually smaller, and in an alloy it also counts how the atoms share the space.", "Our own script averages the atoms' charges, and gives any maximum of the density on a bond between two like atoms of a non-metal or metalloid to those atoms.", "The remaining notes are on the crystal's structure and ground state.", "In our tests on compounds of Rh, Ir, Pd, Pt or Au with oxygen or a halogen, the gap in r²SCAN was typically 30 to 50% narrower than HSE06's, which may itself be too wide."], "values": {"mean_charges_e": {"K": 0.86, "Rh": 1.57, "V": 2.21, "O": -1.07}, "charges_of_unlike_sites_e": {"O1": -1.02, "O2": -1.09}, "mean_basin_volumes_Å3": {"K": 18.1, "Rh": 11.5, "V": 7.5, "O": 15.2}}, "structure": {"cell": {"a": 5.636, "c": 7.358}, "sites": [["K", "1a", 0, 0, 0], ["K", "2d", "1/3", "2/3", 0.3159], ["Rh", "1b", 0, 0, 0.5], ["V", "2d", "1/3", "2/3", 0.7429], ["O", "2d", "1/3", "2/3", 0.9668], ["O", "6i", 0.1662, 0.8338, 0.6632]], "relaxed_in": "r²SCAN", "starting_structure": "a calculated one from the Alexandria database"}, "ground_state": {"method": "r²SCAN", "program": "our DFT code", "energy_above_hull_meV_per_atom": 8, "magnetic_order": "none"}, "run_times": {"this_property": ["Our DFT code, r²SCAN single point with Bader charges (14 atoms, 240 k-points): 21 s on 4 vCPUs (Intel Xeon)."]}}